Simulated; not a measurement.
{"formula": "Mg8AuGa2", "space_group": "Immm", "property": "optical response and colour of a metal", "method": {"name": "r²SCAN", "program": "dft", "known_error": "In our tests on 21 metals, its reflectance near 633 nm missed the measured one by 4 percentage points in the median, but by 19 to 28 in copper, TiN and AuAl₂, and in an earlier test by 38 in VN."}, "notes": ["The spectrum is that of independent particles, without local fields or spin–orbit coupling. The free electrons' damping isn't calculated, but taken as 0.1 eV. The transitions between bands are smeared by 0.1 eV, and their lifetimes, which would smooth peaks and dips, are left out.", "A reflectance is a flat surface's at normal incidence, and the colour is that of its mirror reflection in daylight. They and ε are means over polarisations. The film is free-standing and has that mean ε, and the sunlight is AM1.5G. The sphere is far smaller than the wavelength, and a value for a range is a mean over photon energy.", "The lowest plasmon is taken as the first energy at which ε₁ rises through zero with an ε₂ under 2, or under 5 if that zero is sharp. The strongest peak of energy loss can lie far higher. Over 8 eV ε₁ often grazes zero, so the plasmon can be many eV wide, and another zero could have counted. Its energy hasn't been tested against measurement."], "structure": {"cell": {"a": 4.575, "b": 6.964, "c": 13.65}, "sites": [["Mg", "4g", 0, 0.2776, 0], ["Mg", "4i", 0, 0, 0.1624], ["Mg", "8l", 0, 0.2299, 0.3485], ["Au", "2b", 0, 0.5, 0.5], ["Ga", "4j", 0.5, 0, 0.3193]], "relaxed_in": "r²SCAN", "starting_structure": "a calculated one from the Alexandria database"}, "values": {"unscreened_plasma_energy_of_free_electrons_eV": 5.07, "least_unscreened_plasma_energy_over_polarisations_eV": 4.87, "polarisation_of_plasmon_and_onset": "none, as they are those of the mean ε", "lowest_plasmon_eV": 12.05, "interband_onset_eV": null, "reflectance_percent": {"450 nm": 75, "550 nm": 74, "633 nm": 72, "650 nm": 72}, "permittivity_at_633_nm": {"ε1": -18, "ε2": 38}, "interband_ε2": {"0.5 eV": 78, "0.75 eV": 34, "1 eV": 34, "1.25 eV": 35, "1.5 eV": 47, "2 eV": 37, "3 eV": 12, "5 eV": 1.9}, "plasmonic_quality_−ε1/ε2_at_633_nm": 0.46, "colour_CIELAB": {"L*": 89, "a*": -1, "b*": -1, "C*": 1}, "sunlight_absorbed_by_an_opaque_piece_percent": 29, "daylight_through_a_10_nm_film_percent": 11, "width_of_hyperbolic_range_eV": 0.0, "absorption_of_a_small_sphere_in_water_um2_per_um3": {"400 to 700 nm": 8.1, "700 to 1350 nm": 3.3}, "mean_interband_ε2_from_800_to_2500_nm": 41}, "ground_state": {"method": "r²SCAN", "program": "dft", "energy_above_hull_meV_per_atom": 43, "magnetic_order": "none"}, "notes_on_the_results": {"notes": ["The free electrons' plasma energy is 5.07 eV (5.2 along a, 4.9 along b and 5.1 along c). The mean ε₁ first rises through zero at 1.09 eV, but with an ε₂ of 36 that is too damped to count as a plasmon. The lowest zero that is sharp, or has little loss, is the plasmon at 12.05 eV.", "Up to 8 eV, the mean ε₂ of the transitions between bands has a local peak of 57 at 1.6 eV. It is already over 1 at 0.3 eV, the lowest energy that is looked at, so no onset is given. A clear window, in which it stays under 1 just above the plasmon, is looked for only where the plasmon lies under 5 eV.", "At 633 nm, depending on the polarisation, it reflects 73% along a, 74% along b and 70% along c, a contrast of 4 points.", "The absorption of a small sphere of it in water has no strong, clear peak between 0.5 and 5 eV, but rises to 149 μm² per μm³ by 5 eV. The sphere's plasmon needs ε₁ near −3.5 and a small ε₂.", "From 0.87 eV to 1.12 eV, ε₁ is negative for one polarisation and positive for another, and that is the widest of several such stretches. But to count as hyperbolic it has to be larger in size than ε₂ in both, and no such range is 0.05 eV wide. Within that stretch it comes nearest at 0.96 eV, where ε is −12 + 26i along a, 6.4 + 51i along b and −10 + 33i along c."]}, "run_times": {"this_property": ["r²SCAN single point with independent-particle optics (11 atoms, 320 k-points, 160-point k-mesh for the optics, 128 bands, k·p interpolation between the k-points): 1.8 min on 4 vCPUs (AMD EPYC)."]}}